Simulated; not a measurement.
{"formula": "HfFeRh4Zn2", "space_group": "P4/mmm", "property": "electric field gradients and quadrupole couplings", "method": {"name": "r²SCAN", "program": "dft", "known_error": "In our tests on 74 crystals, none a known magnet or with a U, 83 quadrupole couplings lay typically 10% from the measured ones, but small ones can be far off, and in four salts with nearly degenerate d orbitals Fe's Mössbauer splittings were mostly 1.6 to 3 times too large."}, "notes": ["The gradients are for atoms at rest. Vzz is the tensor's principal value of largest size. A coupling is the size of eQVzz/h, for the isotope's tabulated quadrupole moment Q (Stone, IAEA, INDC(NDS)-0833, 2021). A site's number counts its element's sites in the structure's order.", "Spin–orbit coupling is left out, which can move the gradients at and beside Hf. In our tests it moved some heavy elements' by next to nothing, and Bi's in Bi₂Se₃ by over half.", "The gradients are those of the magnetic state, whose order, uneven filling of the orbitals or slight distortion can give a site a gradient or an asymmetry that the structure's symmetry forbids. Where it makes a site's atoms differ, the largest is given. An NQR line leaves out the hyperfine field of that order, which would split it.", "The remaining notes are on the crystal's structure and ground state.", "r²SCAN can give a metal moments that are too large, or that the real one lacks, and can choose the wrong order."], "caution": "Some of these results are doubtful; see the notes after them.", "structure": {"cell": {"a": 4.301, "c": 6.125}, "sites": [["Hf", "1a", 0, 0, 0], ["Fe", "1d", 0.5, 0.5, 0.5], ["Rh", "4i", 0, 0.5, 0.2616], ["Zn", "1b", 0, 0, 0.5], ["Zn", "1c", 0.5, 0.5, 0]], "relaxed_in": "r²SCAN", "starting_structure": "a calculated one from the Open Quantum Materials Database"}, "values": {"sites": {"Hf": {"Vzz_1e21_V_per_m2": 0.34, "asymmetry": 0.0, "isotope": "177Hf", "quadrupole_coupling_size_MHz": 27.4, "highest_NQR_line_MHz": 5.87}, "Fe": {"Vzz_1e21_V_per_m2": 0.09, "asymmetry": 0.0}, "Rh": {"Vzz_1e21_V_per_m2": -2.1, "asymmetry": 0.18}, "Zn1": {"Vzz_1e21_V_per_m2": -0.11, "asymmetry": 0.0, "Vzz_axis": "along c", "isotope": "67Zn", "quadrupole_coupling_size_MHz": 0.32, "highest_NQR_line_MHz": 0.096}, "Zn2": {"Vzz_1e21_V_per_m2": 0.14, "asymmetry": 0.0, "Vzz_axis": "along c", "isotope": "67Zn", "quadrupole_coupling_size_MHz": 0.412, "highest_NQR_line_MHz": 0.124}}}, "ground_state": {"method": "r²SCAN", "program": "dft", "energy_above_hull_meV_per_atom": 0, "magnetic_order": "ferromagnetic"}, "notes_on_the_results": {"notes": ["At Zn2, a coarser mesh of k-points changes the gradient by 6%.", "At Hf, Fe and Rh, a coarser mesh of k-points may change the gradient by up to a quarter, or by 0.04 × 10²¹ V/m² where it is small."]}, "run_times": {"this_property": ["r²SCAN single point with electric field gradients, 2 runs (8 atoms, spin-polarised): 29 s (1,694 k-points) and 70 s (3,528 k-points) on 16 vCPUs (AMD EPYC)."]}}